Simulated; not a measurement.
{"formula": "Sn3W(PO4)6", "space_group": "R3", "property": "Mössbauer parameters", "of": {"nucleus": "119Sn"}, "method": {"name": "r²SCAN", "program": "dft", "known_error": "In our tests its isomer shifts missed 27 measured ones by 0.12 mm/s on average, and its splittings were typically a quarter off, and too large for tin(II)."}, "notes": ["The parameters are for atoms at rest. Velocities are for the γ ray of 23.87 keV. The splitting has the sign of eQVzz, for the excited level's tabulated quadrupole moment Q of −132 mb (Stone, IAEA, INDC(NDS)-0833, 2021). A site's number counts its element's sites in the structure's order.", "The isomer shift is against CaSnO₃ or SnO₂, from the density at the nucleus by a straight line that is fitted to the measured shifts of 27 sites. How well it ranks similar crystals hasn't been tested.", "Spin–orbit coupling is left out, which can move the gradients at and beside Sn and W. In our tests it moved some heavy elements' by next to nothing, and Bi's in Bi₂Se₃ by over half.", "The remaining notes are on the crystal's structure and ground state.", "In a wide-gap oxide of Ti, V, Nb, Ta, Mo or W, the gap in r²SCAN is typically 0 to 15% below the measured edge of absorption, by our tests.", "With spin–orbit coupling a gap in r²SCAN is usually too narrow, so it needn't be nearer the real one than the gap without."], "caution": "The crystal's structure or ground state is in some doubt; see the notes after the results.", "values": {"sites": {"Sn1": {"isomer_shift_mm_per_s": -0.43, "quadrupole_splitting_mm_per_s": -0.05, "Vzz_1e21_V_per_m2": 0.6, "asymmetry": 0, "Vzz_axis": "along c"}, "Sn2": {"isomer_shift_mm_per_s": -0.31, "quadrupole_splitting_mm_per_s": -0.03, "Vzz_1e21_V_per_m2": 0.36, "asymmetry": 0, "Vzz_axis": "along c"}, "Sn3": {"isomer_shift_mm_per_s": -0.37, "quadrupole_splitting_mm_per_s": -0.09, "Vzz_1e21_V_per_m2": 1.05, "asymmetry": 0, "Vzz_axis": "along c"}}, "mean_isomer_shift_mm_per_s": -0.37}, "structure": {"cell": {"a": 8.501, "c": 22.453}, "sites": [["Sn", "3a", 0, 0, 0], ["Sn", "3a", 0, 0, 0.2137], ["Sn", "3a", 0, 0, 0.5053], ["W", "3a", 0, 0, 0.7154], ["P", "9b", -0.0002, 0.2867, 0.6071], ["P", "9b", -0.0037, 0.7163, 0.109], ["O", "9b", -0.0048, 0.8177, 0.7645], ["O", "9b", 0.0059, 0.8085, 0.0507], ["O", "9b", 0.0722, 0.2209, 0.5569], ["O", "9b", 0.0875, 0.2263, 0.2647], ["O", "9b", 0.1878, 0.7441, 0.8271], ["O", "9b", 0.1775, 0.729, 0.1206], ["O", "9b", 0.128, 0.4875, 0.6158], ["O", "9b", 0.1526, 0.4826, 0.3321]], "relaxed_in": "r²SCAN", "starting_structure": "a calculated one from the Materials Project"}, "ground_state": {"method": "r²SCAN", "program": "dft", "energy_above_hull_meV_per_atom": 5, "magnetic_order": "none"}, "notes_on_the_results": {"notes": ["By Löwdin's projections, Sn1's valence shell holds 0.71 s and 1.36 p electrons, of which the p orbital along the axis of Vzz holds 0.45 electrons, and the two across it 0.46 each on average; Sn2's valence shell holds 0.74 s and 1.35 p electrons, of which the p orbital along the axis of Vzz holds 0.45 electrons, and the two across it 0.45 each on average; Sn3's valence shell holds 0.73 s and 1.36 p electrons, of which the p orbital along the axis of Vzz holds 0.45 electrons, and the two across it 0.45 each on average. These counts move charge from anions to cations, so they compare only between sites with like neighbours, and to about 0.03 electron. In our tests an imbalance of under 0.2 electron followed the gradient poorly. In a few test crystals an s electron was worth about +3.6 mm/s of shift, and a p electron −0.4.", "The remaining notes are on the crystal's structure and ground state.", "The crystal's relaxation moved far from the starting structure."]}, "run_times": {"this_property": ["r²SCAN single point with electric field gradients (34 atoms, 98 k-points): 15 s on 16 vCPUs (AMD EPYC).", "r²SCAN single point (34 atoms, 98 k-points): 21 s on 16 vCPUs (AMD EPYC).", "Together these used 9.6 vCPU-minutes."]}}